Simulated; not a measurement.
{"formula": "Sr3As4", "space_group": "Fdd2", "property": "point defect", "of": {"defect": "Se on As's site", "site": ["As", "16b", 0.0859, 0.3299, 0.4811]}, "method": {"name": "HSE06 supercell at one k-point, with the atoms held where r²SCAN+rVV10 left them after a search in PBEsol, and corrected for its size", "program": "VASP 6.6.1, with our DFT code for the band gap and the permittivities, and pydefect 0.10.1 for the correction", "known_error": "Twenty donors' levels were 0.13 eV from measured ones on average, but the eight deeper than 0.1 eV were 0.3 off and the worst 1.2."}, "notes": ["Charges from +1 to −1 were calculated, in a supercell of 56 atoms whose images lie 12.0 Å apart. There, at one mean-value k-point, away from Γ, VASP relaxed eleven defect structures with PBEsol, and then, with r²SCAN+rVV10, the best at each charge that the defect held. A relaxation stops, often at its first step in the second functional, once it is predicted to gain under 4 meV more in the first or 8 meV in the second, and that gain is counted. One that runs out of steps may have up to 50 meV left. The size correction (after Kumagai and Oba) uses a static permittivity of 13.5 to 18.7 by axis. Of two sites it is on the one that is lowest at a charge of +1, by 0.73 eV in PBEsol. Its other charges were started only there, and on another site its levels may differ.", "Only the nearest neighbours are listed, so longer bonds may be left out."], "caution": "Some of these results are doubtful; see the notes after them.", "structure": {"cell": {"a": 14.845, "b": 17.854, "c": 5.975}, "sites": [["Sr", "8a", 0, 0, 0], ["Sr", "16b", 0.002, 0.1672, 0.4745], ["As", "16b", 0.0859, 0.3299, 0.4811], ["As", "16b", 0.0859, 0.4978, 0.001]], "relaxed_in": "r²SCAN+rVV10", "starting_structure": "a measured one from the Crystallography Open Database"}, "values": {"host_band_gap_eV": 1.14, "stable_charges": null, "transition_levels": [{"charges": "+1/-1", "above_valence_band_eV": null, "below_conduction_band_eV": null}]}, "ground_state": {"method": "r²SCAN+rVV10", "program": "our DFT code", "energy_above_hull_meV_per_atom": 0, "magnetic_order": "none"}, "notes_on_the_results": {"notes": ["VASP then ran HSE06 on two of the defect's structures and on the perfect cell, with the atoms held. Those are the states that were stable in r²SCAN or might become so, and the hybrid hasn't tested any other charge. The valence-band top is the perfect cell's highest level, moved by r²SCAN's step from its k-point to the true top, and the gap of 1.1 eV is HSE06's by our DFT code.", "As the Fermi level rises through the gap, the defect's charge seems to go from +1 to −1. (+1/−1) isn't settled: at a charge of 0, not every starting structure settled in the search for a distortion that traps its electron. Whatever that state's energy, the charges +1 and −1 cross 0.61 eV above the valence-band top and 0.53 eV below the conduction-band bottom, so the donor level is at least that deep. The charge of −1 may not be stable at all, since the state at a charge of 0 may lie lower.", "Counting from the valence-band top, the study from r²SCAN+rVV10's energies, in the same gap, has (+1/−1) unsettled at 0.56 eV.", "At a charge of +1, it has 1 As at 2.60 Å and 1 Sr at 3.15 Å, where As had 1 As at 2.47 Å and 1 Sr at 3.14 Å. At a charge of −1, it has 6 Sr at 3.02 to 3.30 Å and 1 As at 3.43 Å, where As had 1 As at 2.47 Å and 4 Sr at 3.14 to 3.22 Å, and lies 0.4 Å off the site.", "Not every starting structure settled in the search for a distortion that traps an electron at a charge of +1, so a lower state at a charge of 0 may have been missed.", "The remaining notes are on the crystal's structure and ground state.", "At its size, the gap in r²SCAN+rVV10 is typically 20 to 40% too narrow, by our tests, and can be under half the real one."]}, "run_times": {"this_property": ["Our DFT code, r²SCAN single point, 2 runs (14 atoms): 14 s (24 k-points) and 41 s (160 k-points) on 4 vCPUs (AMD EPYC).", "Our DFT code, r²SCAN single point with band energies (14 atoms, 81 k-points, bands at 89 k-points): 86 s on 16 vCPUs (Intel Xeon).", "Our DFT code, r²SCAN single point with band energies, 2 runs (14 atoms): 36 s (75 k-points, bands at 4 k-points) and 38 s (81 k-points, bands at 18 k-points) on 4 vCPUs (AMD EPYC).", "Our DFT code, HSE06 single point with band energies (14 atoms, 45 k-points, bands at 3 k-points): 6.7 min on 16 vCPUs (Intel Xeon).", "Our DFT code, r²SCAN DFPT Γ-point phonons, permittivity and Born charges with their ground state (14 atoms, 81 k-points, further k-points of its own for the field's response): 3.0 min on 16 vCPUs (AMD EPYC).", "pydefect, finite-size charge corrections, 12 runs: 2 to 3 s each on 4 vCPUs, summing to 26 s.", "Its runs, timed or not, include those on the perfect crystal, and the semilocal search for the defect's structures."]}}